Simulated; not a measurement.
{"formula": "Sc3MgPd12", "space_group": "P4/mmm", "property": "relaxed structure and formation energy", "method": {"name": "r²SCAN", "program": "dft", "known_error": "On alloys and other crystals with few anions or none in our tests, it missed measured formation enthalpies by 0.05 eV per atom and volumes by 1.5% on average. Its competing phases and elements may have used any of our builds. Put on one zero, their energies agreed within 0.13 meV per atom in nine of ten, but about one magnetic run in fifty ended in another state."}, "notes": ["A learned potential took the relaxation's first steps, and DFT finished it. No distortion of lower symmetry was looked for, except any that an order of spins or orbitals brings, so the crystal may be unstable against one.", "The hull is built from a list of measured and predicted phases of these elements, in the same method. Most of those were relaxed by a learned potential and then loosely by DFT, which in a few left the potential's cell as it was.", "In our tests the cohesive energies of 22 transition metals missed by 0.4 eV per atom on average, and a compound carries its elements' errors in proportion.", "The states at the Fermi level are averaged over about 0.1 eV.", "A label such as Sc1 counts that element's sites, in the structure's order.", "The formation energy is relative to hcp Sc (ferromagnetic in r²SCAN, unlike the real metal; the moments lower that metal by about 40 meV per Sc atom), hcp Mg and fcc Pd (ferromagnetic in r²SCAN, unlike the real metal; the moments lower that metal by about 10 meV per Pd atom).", "Our list of phases has no other structure of this formula, so none was compared."], "values": {"formation_energy_eV_per_atom": -0.765, "energy_above_hull_meV_per_atom": 3, "cohesive_energy_eV_per_atom": 4.7, "band_gap_eV": 0.0, "states_at_fermi_level_per_eV_per_atom": 0.71, "unenhanced_sommerfeld_coefficient_mJ_per_K2_per_mol_of_atoms": 1.68, "density_g_per_cm3": 9.57, "volume_Å3_per_atom": 15.57, "magnetic_order": "none", "dimensions_of_bonding": 3, "is_polar": false, "nearest_neighbours_Å": {"Mg–Pd": 2.79, "Pd–Pd": 2.79, "Sc–Pd": 2.79}, "neighbours": {"Sc1 and Sc2": "12 Pd at 2.79 to 2.82 Å [cuboctahedron]", "Mg": "12 Pd (8 at 2.79 and 4 at 2.80 Å) [cuboctahedron]", "Pd1, Pd3 and Pd4": "4 Sc at 2.80 to 2.82 Å and 8 Pd at 2.80 to 2.81 Å [cuboctahedron]", "Pd2": "8 Pd at 2.79 Å and 4 Mg at 2.80 Å [cuboctahedron]", "Pd5": "2 Mg at 2.79 Å, 8 Pd (2 at 2.79, 4 at 2.80 and 2 at 2.81 Å) and 2 Sc at 2.79 Å [cuboctahedron]"}, "shortest_distances_of_other_pairs_Å": {"Sc–Mg": 3.92, "Sc–Sc": 3.97, "Mg–Mg": 3.97}, "lowest_mixture_of_other_formulas": [{"formula": "ScPd3", "space_group": "Pm-3m", "share_of_atoms": 0.75, "formation_energy_eV_per_atom": -0.867, "structure_is_from": "the Materials Project"}, {"formula": "MgPd3", "space_group": "I4/mmm", "share_of_atoms": 0.25, "formation_energy_eV_per_atom": -0.471, "structure_is_from": "the Materials Project"}], "energy_above_that_mixture_meV_per_atom": 3}, "structure": {"cell": {"a": 3.966, "c": 15.837}, "sites": [["Sc", "1a", 0, 0, 0], ["Sc", "2g", 0, 0, 0.2523], ["Mg", "1b", 0, 0, 0.5], ["Pd", "1c", 0.5, 0.5, 0], ["Pd", "1d", 0.5, 0.5, 0.5], ["Pd", "2h", 0.5, 0.5, 0.2505], ["Pd", "4i", 0, 0.5, 0.1254], ["Pd", "4i", 0, 0.5, 0.3762]], "relaxed_in": "r²SCAN", "before_relaxation": {"source": "a calculated one from the Alexandria database", "space_group": "P4/mmm", "cell": {"a": 3.997, "c": 16.006}, "sites": [["Sc", "1a", 0, 0, 0], ["Sc", "2g", 0, 0, 0.2523], ["Mg", "1b", 0, 0, 0.5], ["Pd", "1c", 0.5, 0.5, 0], ["Pd", "1d", 0.5, 0.5, 0.5], ["Pd", "2h", 0.5, 0.5, 0.2506], ["Pd", "4i", 0, 0.5, 0.1255], ["Pd", "4i", 0, 0.5, 0.3762]]}}, "notes_on_the_results": {"notes": ["The relaxed crystal is itself among the listed phases, one from Alexandria.", "No lower state came from starting with parallel or opposed spins."]}, "run_times": {"relaxation_and_ground_state": ["The learned potential PET-MAD, first guess at the structure, which DFT may not use (16 atoms): 17 s on 4 vCPUs (AMD EPYC).", "r²SCAN single point, 3 runs (16 atoms): from 15 s (196 k-points, light settings) to 17 s (243 k-points, light settings) on 4 vCPUs (Intel Xeon), summing to 48 s.", "r²SCAN single point, 9 runs: from 8 s (16 atoms, 243 k-points, spin-polarised, light settings) to 54 s (16 atoms, 864 k-points) on 16 vCPUs, summing to 3.0 min.", "r²SCAN relaxation (16 atoms, 196 k-points, 4 steps): 13 s on 16 vCPUs (AMD EPYC).", "r²SCAN single point with band energies (16 atoms, 196 k-points, bands at 111 k-points): 24 s on 16 vCPUs (AMD EPYC).", "Together these used 62 vCPU-minutes."]}}